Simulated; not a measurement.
{"defect": "B in place of C", "passivant": "H", "place": "2.2 Å into the 4H-SiC from interface 1, 4H-SiC(11-20) under SiO₂", "stack": "SiO₂ on 4H-SiC(11-20)", "series": ["H beside an impurity on one C site of 4H-SiC (at C132) in a stack of SiO₂ on 4H-SiC(11-20), by the impurity"], "model": "The clean cell has 247 atoms and is 10.7 × 10.1 Å in the plane. It repeats 15 Å of 4H-SiC and 11 Å of amorphous SiO₂, with no vacuum. In the plane the 4H-SiC has r²SCAN's lattice constant (a = 3.078 Å). The film is one small, fully bonded network of about 2.2 g/cm³, which stands in for the glass. Interface 1 has seven Si–O, four C–Si and three C–O bonds to the film. Interface 2 has seven Si–O, five C–Si and two C–O bonds to the film. The cell is one of 48 networks that were annealed by switching bonds under a model of springs, with four H atoms on chosen sorts of site. The learned potential PET-MAD relaxed the lowest, and r²SCAN chose among eight for a low energy, a clean gap, a small field in the channel and a usual density. The cell was aged until 47 anneals and pushes with PET-MAD proposed nothing that r²SCAN put 0.01 eV lower. r²SCAN then relaxed its atoms and its period. A real interface has many local structures, and this is only one.", "method": "Plane-wave PAW DFT in our DFT code, with waves that fade out about a cutoff of 510 eV and end at 561, the one k-point (¼, ¼, ¼) and 0.01 eV of Gaussian smearing. The meta-GGA r²SCAN and the screened hybrid HSE06 each relaxed all the atoms, at a fixed lattice. The learned potential PET-MAD, which knows no charge, relaxed 52 starts of the bare defect and 134 with the passivant, and proposed their forms. Rough neutral single points, and then the relaxed states' orbitals, suggested which charges could be stable with the Fermi level between about -0.3 and 3.4 eV on HSE06's scale below. No charge past ±4 was tried, nor past ±2 in a cell that differs from the clean one only by an O atom or an added H. r²SCAN relaxed the likeliest forms, and any that were built by rule, with the charge +3, +2, +1, 0, −1, −2 or −3 when bare and +4, +3, +2, +1, 0, −1 or −2 with the passivant. In each charge that the bare defect or the passivated one held, it also relaxed any new form among the lowest two that another learned potential found from those forms and 32 or more distortions. For the bare and the passivated defect that search had two rounds, whose starts and forms are counted together, repeats included. The second had more and other distortions, and handed up to twice as many forms to r²SCAN. Since the first binding energies suggested that the two cells had settled differently, each was then also started from the other's stable states, with the passivant taken out or put in as ions. HSE06 relaxed the lowest of them, and further starts. Each charge's lowest state was then solved again with a free spin and a search for lower electronic states. A charge counts only if it stays at the defect, and its periodic images are removed by this study's own solution of Komsa and Pasquarello's model for layered dielectrics. The single points are only of the charges that HSE06 holds. So small a cell can't show a shallow level. A layer's band edges are calculated apart, in the same functional on a k-mesh, and lined up by the potential at its inner atoms. They are the bulk material's, and lack a thin layer's confinement, though a monolayer's are those of the lone sheet. A crystal's have r²SCAN's shift from spin–orbit coupling, which nothing else has, and a glass's lie in the tails of its bands. No energy has vibrations or temperature.", "known_errors": "Against 10 measured activation energies of H₂'s reaction with dangling bonds and of the H's loss, with zero-point terms, HSE06 was 0.35 eV off on average (16% of their size). That missed our marks, but beat predicting no change between like cases. The others' mean misses were: HISS 0.36 eV (17%), r²SCAN 0.39 eV (18%). At the Si and Ge of a channel, its barriers counted from H₂ in the gas were on average 0.33 eV too low (21%), and its energies to free an H atom 0.48 eV too high (18%). Some of the measured barriers count from H₂ dissolved in the oxide, which could move that first error by 0.1 eV (6%) either way. Those are all in Si, SiGe, SiC or SiO₂, and no other material's, passivant's or step's energy was checked. r²SCAN's anharmonic X–H stretches were on average 2.6% from 12 measured ones, some of them on free surfaces. That failed our check, as it did no better between like cases than predicting no change. Against 10 measured levels of dangling bonds at Si and SiC under SiO₂, HSE06 was 0.58 eV off on average (28% of the gap). That failed our check, as it did no better between like cases than predicting no change. On Si its +1/0 levels were on average 0.31 eV too low (28%), and its 0/−1 levels 0.13 eV too high (12%). On SiC those of a C adatom over a second-layer C, which may not be the measured centre, were 2.01 eV too high (62%). On the hollow site, which was tried afterwards, its +1/0 level was 0.43 eV too low (13%), and its 0/−1 level 0.92 eV too high (28%). Against 46 measured levels of main-group defects in bulk crystals, placed in the middle of such stacks' channels, HSE06 gave a value for 43, and was 0.13 eV off on average (7% of the gap). That missed our marks, but beat predicting no change between like cases. Against 24 measured levels of transition metals placed likewise, HSE06 was 0.18 eV off on average (13% of the gap). That passed our check. Against 9 measured levels in insulators, which are less surely assigned, HSE06 gave a value for 7, and was 0.54 eV off on average (8% of the insulator's calculated gap), mostly too low. That missed our marks, but beat predicting no change between like cases. Against 36 measured valence offsets at insulators, HSE06 was 0.73 eV off on average (36% of their size), mostly too low. That missed our marks, but beat predicting no change between like cases. HSE06's isotropic hyperfine couplings were a median of 22% from 9 measured ones. That missed our marks, but beat predicting no change between like cases. A 4×4 k-mesh moved r²SCAN's formation energies of seven defects by up to 0.03 eV (about 1%) in a stack on Si that is 12 Å wide, and a Si vacancy's by 0.18 eV (about 5%) in one of 11 Å. The search for forms had one round unless the method says two, and it can miss a lower one, above all in a glass. After one round, a harder search put some charge over 0.1 eV lower in r²SCAN in 18 of 70 random defects, by 0.55 eV on average (19% of those formation energies) and up to 1.3. After two, a third round did so in 8 of 50 others, by 0.47 eV on average (23% of those formation energies) and up to 1.0. A state with fewer than two unpaired electrons had our DFT code's light search for lower electronic states, and its standard one lowered none of 180 such states. In 139 defects, VASP's r²SCAN levels on the same structures differed by 0.02 eV on average (0.8% of the first layer's HSE06 gap). In 73 cases drawn at random, a wider search from another seed found a passivated form over 0.1 eV lower in r²SCAN for 21, by up to 3.44 eV (74% of its binding energy). In 69 cases, VASP's r²SCAN binding energy on the same structures differed by 0.03 eV on average (0.5%).", "notes": ["In HSE06's charge +4, +3, +2 and −2 the passivant isn't bonded to B248, as it is in the rest. A level between the two sorts moves the passivant, which may have a barrier.", "The lone interstitial: In HSE06's charge +1 it brings the new bonds Si85–H248 and C104–H248. In HSE06's charge −1 it brings the new bonds Si89–H248, Si101–H248, Si103–H248 and Si121–H248.", "At a level outside the gap of 4H-SiC, one of the two charges would in time give its carrier to those bands. It stays at the defect here, since this thin cell's gap is wider or its own atoms hold it.", "Bare: In HSE06 these atoms have left their sites in the clean stack, by up to 1.9 Å: in charge +3, B248; in charge +2, +1 and 0, O241. The energies and levels of such a charge include that rearrangement.", "Bare: In charge −1 the atoms ended in different forms in HSE06 and r²SCAN, so part of their difference is one of structure.", "With the passivant: In HSE06 these atoms have left their sites in the clean stack, by up to 1.9 Å: in charge +4, B248; in charge +3 and +2, O241. The energies and levels of such a charge include that rearrangement.", "With the passivant: In charge +4 it lies 0.4 Å into the 4H-SiC from interface 1, 4H-SiC(11-20) under SiO₂.", "With the passivant: In charge +3 it lies 0.4 Å into the amorphous SiO₂ from interface 1, 4H-SiC(11-20) under SiO₂.", "With the passivant: In charge +2 it lies 0.4 Å into the amorphous SiO₂ from interface 1, 4H-SiC(11-20) under SiO₂.", "The interstitial H that some binding energies count from isn't at the named place in every charge. In HSE06 its charge −1 lies 5.3 Å into the 4H-SiC."], "conventions": "Edges, levels and orbitals count from each functional's own valence edge of 4H-SiC, where that layer comes nearest to the bare defect, though a lone interstitial inside that layer counts from the edge at its own place. A built-in field makes that edge vary with depth, which moves any energy that changes the charge. A binding energy is what it takes to remove the passivant, and a reaction energy is negative where passivation gives energy off. An energy at an edge or at mid-gap has the Fermi level there in 4H-SiC, and each defect in its lowest held charge. Atoms keep their numbers in the clean stack, added ones follow those, and z runs across the layers. Each near atom is at its periodic image nearest the defect, so a bond may cross the cell's edge. An IAO charge is an atom's charge in our DFT code's intrinsic atomic orbitals.", "band_edges_eV": {"HSE06": {"4H-SiC": {"valence": 0.0, "conduction": 3.13}, "amorphous SiO₂": {"valence": -2.4, "conduction": 5.07}}, "HISS": {"4H-SiC": {"valence": 0.0, "conduction": 3.67}, "amorphous SiO₂": {"valence": -2.72, "conduction": 5.82}}, "TASK": {"4H-SiC": {"valence": 0.0, "conduction": 2.96}, "amorphous SiO₂": {"valence": -2.22, "conduction": 6.28}}, "r²SCAN": {"4H-SiC": {"valence": 0.0, "conduction": 2.6}, "amorphous SiO₂": {"valence": -1.99, "conduction": 4.37}}, "G₀W₀ from HSE06, in the bulk crystal, on HSE06's scale, with no like correction to the defect's levels": {"known_error": "G₀W₀'s edges aren't shown to be better than the hybrids'. It has no vertex terms or vibrations, its gap of Si is 1.41 eV, or 26% over the 1.12 measured at room temperature, and a start from r²SCAN made seven crystals' gaps 6 to 15% narrower.", "4H-SiC": {"valence": -0.68, "conduction": 3.01}}}, "binding_energy_eV": {"against a free H atom": {"with both in charge +2": {"HSE06": 2.51, "HISS": 2.49, "r²SCAN": 2.35}, "with both in charge +1": {"HSE06": 2.18, "HISS": 2.23, "r²SCAN": 2.41}, "with both in charge 0": {"HSE06": 3.14, "HISS": 3.16, "r²SCAN": 3.14}, "with both in charge −1": {"HSE06": 1.01, "HISS": 1.02, "r²SCAN": 1.16}, "at the valence edge": {"HSE06": 2.51, "r²SCAN": 2.41}, "at mid-gap": {"HSE06": 2.58, "HISS": 2.72, "r²SCAN": 2.57}, "at the conduction edge": {"HSE06": 1.01, "HISS": 1.02, "r²SCAN": 1.27}}, "against interstitial H, as found at one place 6.8 Å into the 4H-SiC": {"at the valence edge, where HSE06 gives that the charge +1": {"r²SCAN": 1.1}, "at mid-gap, where HSE06 gives that the charge +1": {"HSE06": 2.47, "r²SCAN": 2.57}, "at the conduction edge, where HSE06 gives that the charge −1": {"HSE06": -0.16, "r²SCAN": 0.16}}}, "reaction_energy_at_mid-gap_eV": {"exchanging atoms with H₂ molecules": {"HSE06": -0.31, "HISS": -0.46, "r²SCAN": -0.24}}, "effect on the gap of 4H-SiC": {"bare, it has a deep level in the gap; with the passivant, it has a deep level in the gap": ["HSE06", "HISS", "TASK", "r²SCAN"]}, "lowest_held_charges_as_the_Fermi_level_rises_through_that_gap": {"bare": {"HSE06": ["+1", "−1"], "HISS": ["+3", "+2", "+1", "0", "−1"], "TASK": ["+1", "−1"], "r²SCAN": ["+1", "−1"]}, "passivated": {"HSE06": ["+2", "0"], "HISS": ["+3", "+2", "0", "−1"], "TASK": ["+1", "0"], "r²SCAN": ["+1", "0"]}}, "charge_transition_levels_eV": {"bare": {"+3/+2": {"HSE06": -0.13, "HISS": 0.09, "TASK": -0.23, "r²SCAN": -0.54}, "+2/+1": {"HSE06": 0.0, "HISS": 0.26, "TASK": -0.31, "r²SCAN": -0.31}, "+1/0, which are never the lowest together in HSE06": {"HSE06": 1.24, "HISS": 1.39, "TASK": 0.91, "r²SCAN": 0.77}, "+1/−1": {"HSE06": 1.12, "HISS": 1.4, "TASK": 0.8, "r²SCAN": 0.75}, "0/−1, which are never the lowest together in HSE06": {"HSE06": 1.0, "HISS": 1.4, "TASK": 0.69, "r²SCAN": 0.73}}, "passivated": {"+4/+3": {"HSE06": -0.26, "HISS": 0.0, "TASK": -0.26}, "+3/+2": {"HSE06": -0.1, "HISS": 0.16, "TASK": -0.4}, "+2/+1, which are never the lowest together in HSE06": {"HSE06": 0.34, "HISS": 0.52, "TASK": -0.6, "r²SCAN": -0.36}, "+2/0": {"HSE06": 0.3, "HISS": 0.49, "TASK": -0.26, "r²SCAN": -0.16}, "+1/0, which are never the lowest together in HSE06": {"HSE06": 0.27, "HISS": 0.46, "TASK": 0.09, "r²SCAN": 0.03}, "0/−1": {"HSE06": 3.14, "HISS": 3.54, "TASK": 3.08, "r²SCAN": 2.71}, "−1/−2": {"HSE06": 3.38, "HISS": 3.87, "TASK": 3.29, "r²SCAN": 3.1}}}, "agreement_of_the_functionals": {"spread_of_the_binding_energy_at_mid-gap": "0.15 eV, or 6% of HSE06's binding energy", "all_give_the_reaction_with_the_elements_one_sign": true}, "bare_at_mid-gap_in_HSE06": [{"charge": "−1", "net_spin_moment_mu_B": 0, "atoms": [{"atom": "B248", "bonds_angstrom": {"Si153": 1.848, "Si141": 1.892, "Si121": 1.894, "Si131": 1.902}, "bond_angles_degrees": [102.8, 106.7, 107.0, 110.8, 113.9, 114.5], "iao_charge": -1.26}], "new_bonds_angstrom": {"Si121–B248": 1.89, "Si131–B248": 1.9, "Si141–B248": 1.89, "Si153–B248": 1.85}, "largest_move_of_a_host_atom_angstrom": {"within 5 Å": 0.09, "beyond": 0.08}, "localised_orbitals": [{"eV": 0.31, "spin": "both", "filling": 1.0, "share_on_the_near_atoms": 0.67, "largest_shares": {"B248": 0.2, "Si121": 0.09, "C100": 0.06, "C114": 0.04}}, {"eV": 0.53, "spin": "both", "filling": 1.0, "share_on_the_near_atoms": 0.63, "largest_shares": {"B248": 0.16, "Si141": 0.08, "C146": 0.06, "C154": 0.06}}, {"eV": 0.75, "spin": "both", "filling": 1.0, "share_on_the_near_atoms": 0.73, "largest_shares": {"B248": 0.25, "Si153": 0.1, "C154": 0.09, "O241": 0.06}}], "included_correction_for_periodic_images_eV": 0.09}], "passivated_in_HSE06": [{"charge": "+4", "net_spin_moment_mu_B": 0, "atoms": [{"atom": "B248", "bonds_angstrom": {"C154": 1.567, "C142": 1.768, "C122": 1.769, "Si141": 2.12, "Si121": 2.206, "Si123": 2.236}, "iao_charge": -0.12}, {"atom": "H249", "bonds_angstrom": {"O243": 0.967}, "iao_charge": 0.45}, {"atom": "C154", "bonds_angstrom": {"B248": 1.567, "Si153": 1.799, "Si155": 1.828, "Si135": 1.854}, "bond_angles_degrees": [88.2, 89.8, 112.6, 113.4, 120.4, 122.0], "iao_charge": -1.03, "iao_charge_in_the_clean_stack": -0.63}, {"atom": "O241", "bonds_angstrom": {"Si153": 1.61, "Si179": 1.644}, "bond_angles_degrees": [94.2], "iao_charge": -0.91, "iao_charge_in_the_clean_stack": -0.66}, {"atom": "Si168", "bonds_angstrom": {"O236": 1.573, "O213": 1.604, "O215": 1.792, "C152": 1.856}, "bond_angles_degrees": [86.5, 95.7, 103.6, 107.1, 124.6, 125.2], "iao_charge": 1.69, "iao_charge_in_the_clean_stack": 1.66}, {"atom": "O243", "bonds_angstrom": {"H249": 0.967, "Si155": 1.631}, "bond_angles_degrees": [120.7], "iao_charge": -0.8, "iao_charge_in_the_clean_stack": -0.89}], "new_bonds_angstrom": {"Si121–B248": 2.21, "C122–B248": 1.77, "Si123–B248": 2.24, "Si141–B248": 2.12, "C142–B248": 1.77, "Si153–O241": 1.61, "C154–B248": 1.57, "Si168–O215": 1.79, "O243–H249": 0.97}, "broken_bonds_angstrom": {"C154–O241": 2.77, "Si168–O243": 2.69}, "largest_move_of_a_host_atom_angstrom": {"within 5 Å": 1.05, "beyond": 0.79}, "localised_orbitals": [{"eV": 1.05, "spin": "both", "filling": 0.0, "share_on_the_near_atoms": 0.59, "largest_shares": {"Si121": 0.21, "Si141": 0.18, "B248": 0.08, "C122": 0.05}}], "included_correction_for_periodic_images_eV": 1.02}, {"charge": "+3", "net_spin_moment_mu_B": 1, "atoms": [{"atom": "B248", "bonds_angstrom": {"C146": 1.678, "C154": 1.745, "Si121": 2.101, "Si153": 2.148, "Si141": 2.351}, "iao_charge": -0.33}, {"atom": "H249", "bonds_angstrom": {"O240": 1.005}, "iao_charge": 0.41}, {"atom": "C146", "bonds_angstrom": {"B248": 1.678, "Si153": 1.832, "Si145": 1.842, "Si133": 1.973}, "bond_angles_degrees": [75.3, 103.6, 105.5, 115.6, 120.8, 135.3], "iao_charge": -0.94, "iao_charge_in_the_clean_stack": -1.15}, {"atom": "Si179", "bonds_angstrom": {"O191": 1.597, "O198": 1.599, "O241": 1.643, "O230": 1.753}, "bond_angles_degrees": [96.8, 97.2, 100.6, 105.2, 130.1, 131.1], "iao_charge": 1.81, "iao_charge_in_the_clean_stack": 1.66}, {"atom": "C154", "bonds_angstrom": {"B248": 1.745, "Si153": 1.816, "Si155": 1.862, "Si135": 1.901}, "bond_angles_degrees": [74.1, 97.8, 110.5, 116.3, 118.9, 128.2], "iao_charge": -0.94, "iao_charge_in_the_clean_stack": -0.63}, {"atom": "O241", "bonds_angstrom": {"Si153": 1.639, "Si179": 1.643}, "bond_angles_degrees": [131.5], "iao_charge": -0.87, "iao_charge_in_the_clean_stack": -0.66}], "new_bonds_angstrom": {"Si121–B248": 2.1, "Si141–B248": 2.35, "C146–B248": 1.68, "Si153–O241": 1.64, "Si153–B248": 2.15, "C154–B248": 1.75, "Si179–O230": 1.75, "O240–H249": 1.0}, "broken_bonds_angstrom": {"C146–Si179": 3.46, "C154–O241": 3.17}, "largest_move_of_a_host_atom_angstrom": {"within 5 Å": 1.96, "beyond": 0.53}, "hirshfeld_spins": {"B248": 0.25, "Si121": 0.15, "C122": 0.07, "Si141": 0.07}, "hyperfine_couplings_MHz": [{"atom": "B248", "isotope": "B-11", "isotropic": 42.0, "principal_values": [17.9, 19.3, 88.8]}, {"atom": "Si121", "isotope": "Si-29", "isotropic": -33.5, "principal_values": [-85.7, -8.7, -6.2]}, {"atom": "Si141", "isotope": "Si-29", "isotropic": -57.6, "principal_values": [-72.4, -51.1, -49.3]}, {"atom": "C122", "isotope": "C-13", "isotropic": 20.8, "principal_values": [11.8, 12.1, 38.4]}], "localised_orbitals": [{"eV": 0.2, "spin": "down", "filling": 0.0, "share_on_the_near_atoms": 0.68, "largest_shares": {"B248": 0.25, "Si121": 0.13, "C122": 0.07, "Si141": 0.06}}, {"eV": 1.56, "spin": "up", "filling": 0.0, "share_on_the_near_atoms": 0.55, "largest_shares": {"Si131": 0.3, "Si141": 0.08, "B248": 0.06, "C118": 0.05}}, {"eV": 1.7, "spin": "down", "filling": 0.0, "share_on_the_near_atoms": 0.54, "largest_shares": {"Si131": 0.28, "Si141": 0.09, "B248": 0.06, "C118": 0.05}}], "included_correction_for_periodic_images_eV": 0.97}, {"charge": "+2", "net_spin_moment_mu_B": 0, "atoms": [{"atom": "B248", "bonds_angstrom": {"C146": 1.735, "C154": 1.949, "Si121": 1.986, "Si153": 2.203, "Si141": 2.235}, "iao_charge": -0.55}, {"atom": "H249", "bonds_angstrom": {"O240": 1.018}, "iao_charge": 0.41}, {"atom": "C146", "bonds_angstrom": {"B248": 1.735, "Si153": 1.821, "Si145": 1.828, "Si133": 1.97}, "bond_angles_degrees": [76.5, 105.3, 107.6, 115.6, 120.4, 129.7], "iao_charge": -0.92, "iao_charge_in_the_clean_stack": -1.15}, {"atom": "Si179", "bonds_angstrom": {"O198": 1.598, "O191": 1.602, "O241": 1.641, "O230": 1.748}, "bond_angles_degrees": [96.4, 97.6, 101.3, 105.4, 128.1, 131.9], "iao_charge": 1.8, "iao_charge_in_the_clean_stack": 1.66}, {"atom": "C154", "bonds_angstrom": {"Si153": 1.801, "Si155": 1.855, "Si135": 1.901, "B248": 1.949}, "bond_angles_degrees": [71.8, 99.4, 110.7, 115.4, 119.1, 128.4], "iao_charge": -0.93, "iao_charge_in_the_clean_stack": -0.63}, {"atom": "O241", "bonds_angstrom": {"Si179": 1.641, "Si153": 1.662}, "bond_angles_degrees": [131.5], "iao_charge": -0.87, "iao_charge_in_the_clean_stack": -0.66}], "new_bonds_angstrom": {"Si121–B248": 1.99, "Si141–B248": 2.23, "C146–B248": 1.74, "Si153–O241": 1.66, "Si153–B248": 2.2, "C154–B248": 1.95, "Si179–O230": 1.75, "O240–H249": 1.02}, "broken_bonds_angstrom": {"C146–Si179": 3.42, "C154–O241": 3.15}, "largest_move_of_a_host_atom_angstrom": {"within 5 Å": 1.94, "beyond": 0.49}, "localised_orbitals": [{"eV": 2.01, "spin": "both", "filling": 0.0, "share_on_the_near_atoms": 0.62, "largest_shares": {"Si131": 0.2, "Si141": 0.12, "C154": 0.09, "B248": 0.08}}], "included_correction_for_periodic_images_eV": 0.53}, {"charge": "+1", "net_spin_moment_mu_B": 1, "atoms": [{"atom": "B248", "bonds_angstrom": {"H249": 1.299, "C154": 1.643, "Si121": 2.018, "Si141": 2.027}, "bond_angles_degrees": [106.0, 106.4, 106.7, 108.9, 109.5, 118.8], "iao_charge": -0.43}, {"atom": "H249", "bonds_angstrom": {"B248": 1.299, "Si131": 1.767}, "bond_angles_degrees": [135.1], "iao_charge": -0.02}, {"atom": "C154", "bonds_angstrom": {"B248": 1.643, "Si153": 1.79, "Si155": 1.877, "Si135": 1.91}, "bond_angles_degrees": [89.6, 108.7, 108.7, 109.6, 111.9, 125.7], "iao_charge": -0.95, "iao_charge_in_the_clean_stack": -0.63}, {"atom": "O241", "bonds_angstrom": {"Si153": 1.611, "Si179": 1.651}, "bond_angles_degrees": [93.8], "iao_charge": -0.91, "iao_charge_in_the_clean_stack": -0.66}], "new_bonds_angstrom": {"Si121–B248": 2.02, "Si131–H249": 1.77, "Si141–B248": 2.03, "Si153–O241": 1.61, "C154–B248": 1.64, "B248–H249": 1.3}, "broken_bonds_angstrom": {"C154–O241": 2.91}, "largest_move_of_a_host_atom_angstrom": {"within 5 Å": 1.15, "beyond": 0.85}, "hirshfeld_spins": {"B248": 0.27, "Si141": 0.12, "Si121": 0.12, "C114": 0.07}, "hyperfine_couplings_MHz": [{"atom": "Si141", "isotope": "Si-29", "isotropic": -43.1, "principal_values": [-85.1, -23.1, -21.0]}, {"atom": "B248", "isotope": "B-11", "isotropic": 19.4, "principal_values": [-9.1, -8.0, 75.3]}, {"atom": "Si121", "isotope": "Si-29", "isotropic": -25.4, "principal_values": [-67.3, -5.5, -3.3]}, {"atom": "C114", "isotope": "C-13", "isotropic": 21.8, "principal_values": [13.3, 13.4, 38.8]}], "localised_orbitals": [{"eV": 0.6, "spin": "down", "filling": 0.0, "share_on_the_near_atoms": 0.77, "largest_shares": {"B248": 0.26, "Si141": 0.11, "Si121": 0.1, "C114": 0.07}}, {"eV": 2.7, "spin": "up", "filling": 0.0, "share_on_the_near_atoms": 0.65, "largest_shares": {"Si131": 0.22, "H249": 0.11, "B248": 0.09, "C118": 0.05}}, {"eV": 2.77, "spin": "down", "filling": 0.0, "share_on_the_near_atoms": 0.63, "largest_shares": {"Si131": 0.22, "H249": 0.11, "B248": 0.08, "C118": 0.05}}], "included_correction_for_periodic_images_eV": 0.09}, {"charge": "0", "net_spin_moment_mu_B": 0, "atoms": [{"atom": "B248", "bonds_angstrom": {"H249": 1.307, "C154": 1.743, "Si121": 1.935, "Si141": 1.939}, "bond_angles_degrees": [106.5, 106.6, 106.6, 109.2, 112.9, 115.3], "iao_charge": -0.6}, {"atom": "H249", "bonds_angstrom": {"B248": 1.307, "Si131": 1.681}, "bond_angles_degrees": [130.8], "iao_charge": -0.01}, {"atom": "C154", "bonds_angstrom": {"B248": 1.743, "Si153": 1.778, "Si155": 1.86, "Si135": 1.893}, "bond_angles_degrees": [88.6, 108.3, 108.6, 110.9, 111.5, 125.6], "iao_charge": -0.96, "iao_charge_in_the_clean_stack": -0.63}, {"atom": "O241", "bonds_angstrom": {"Si153": 1.62, "Si179": 1.649}, "bond_angles_degrees": [93.9], "iao_charge": -0.92, "iao_charge_in_the_clean_stack": -0.66}], "new_bonds_angstrom": {"Si121–B248": 1.94, "Si131–H249": 1.68, "Si141–B248": 1.94, "Si153–O241": 1.62, "C154–B248": 1.74, "B248–H249": 1.31}, "broken_bonds_angstrom": {"C154–O241": 2.91}, "largest_move_of_a_host_atom_angstrom": {"within 5 Å": 1.15, "beyond": 0.82}, "localised_orbitals": [{"eV": 0.02, "spin": "both", "filling": 1.0, "share_on_the_near_atoms": 0.64, "largest_shares": {"B248": 0.2, "Si121": 0.07, "Si141": 0.07, "C114": 0.06}}], "included_correction_for_periodic_images_eV": 0.0, "near_atoms_angstrom": {"B248": [0.17, 0.58, -0.26], "H249": [-0.17, -0.58, 0.26], "C154": [-0.35, 1.98, 0.64], "Si131": [0.17, -2.15, -0.24], "Si121": [-0.7, 0.67, -1.99], "Si141": [2.1, 0.68, -0.38], "Si153": [0.9, 1.96], "O213": [0.45, 0.07], "C146": [-2.41, 0.01, 1.36], "C114": [-2.45, -0.02, -1.87], "C150": [-0.68, -2.76, 1.31], "C152": [2.93, 0.0, 1.18], "C118": [-0.67, -2.54, -1.84], "C138": [1.98, -2.54, -0.31], "Si145": [-2.4, -1.86, 1.29], "C122": [-0.68, -2.05], "C142": [2.11, -0.45], "Si155": [1.15, 2.97, 1.09], "Si135": [-1.53, 2.99, -0.45], "O241": [-1.54, 1.57, 3.26], "Si179": [-3.03, 0.95, 2.92]}}, {"charge": "−1", "net_spin_moment_mu_B": 1, "atoms": [{"atom": "B248", "bonds_angstrom": {"H249": 1.212, "C154": 1.734, "Si121": 1.95, "Si141": 1.951}, "bond_angles_degrees": [108.2, 108.8, 108.8, 109.5, 109.9, 111.6], "iao_charge": -0.69}, {"atom": "H249", "bonds_angstrom": {"B248": 1.212}, "iao_charge": 0.02}, {"atom": "Si131", "bonds_angstrom": {"C118": 1.877, "C138": 1.878, "C150": 1.912}, "bond_angles_degrees": [111.6, 113.2, 114.2], "iao_charge": 0.75, "iao_charge_in_the_clean_stack": 1.05}, {"atom": "C154", "bonds_angstrom": {"B248": 1.734, "Si153": 1.787, "Si155": 1.828, "Si135": 1.851}, "bond_angles_degrees": [80.1, 106.7, 107.0, 113.0, 114.8, 126.6], "iao_charge": -1.0, "iao_charge_in_the_clean_stack": -0.63}, {"atom": "O241", "bonds_angstrom": {"Si179": 1.634, "Si153": 1.644}, "bond_angles_degrees": [94.5], "iao_charge": -0.94, "iao_charge_in_the_clean_stack": -0.66}], "new_bonds_angstrom": {"Si121–B248": 1.95, "Si141–B248": 1.95, "Si153–O241": 1.64, "C154–B248": 1.73, "B248–H249": 1.21}, "broken_bonds_angstrom": {"C154–O241": 2.87}, "largest_move_of_a_host_atom_angstrom": {"within 5 Å": 1.16, "beyond": 0.39}, "hirshfeld_spins": {"Si131": 0.37, "B248": 0.06}, "hyperfine_couplings_MHz": [{"atom": "Si131", "isotope": "Si-29", "isotropic": -485.9, "principal_values": [-611.8, -423.8, -422.2]}, {"atom": "B248", "isotope": "B-11", "isotropic": 110.9, "principal_values": [108.0, 108.5, 116.1]}, {"atom": "H249", "isotope": "H-1", "isotropic": 47.7, "principal_values": [33.4, 40.8, 68.8]}, {"atom": "C154", "isotope": "C-13", "isotropic": 44.3, "principal_values": [38.9, 39.3, 54.8]}], "localised_orbitals": [{"eV": 0.72, "spin": "up", "filling": 1.0, "share_on_the_near_atoms": 0.74, "largest_shares": {"B248": 0.24, "Si141": 0.11, "Si121": 0.09, "C114": 0.06}}, {"eV": 0.76, "spin": "down", "filling": 1.0, "share_on_the_near_atoms": 0.75, "largest_shares": {"B248": 0.25, "Si141": 0.11, "Si121": 0.09, "C114": 0.06}}, {"eV": 2.63, "spin": "up", "filling": 1.0, "share_on_the_near_atoms": 0.63, "largest_shares": {"Si131": 0.32, "H249": 0.1, "C118": 0.06, "C138": 0.06}}], "included_correction_for_periodic_images_eV": 0.08}, {"charge": "−2", "net_spin_moment_mu_B": 0, "atoms": [{"atom": "B248", "bonds_angstrom": {"Si153": 1.856, "Si141": 1.879, "Si121": 1.896, "Si131": 1.91}, "bond_angles_degrees": [104.0, 105.3, 106.1, 111.6, 111.8, 116.9], "iao_charge": -1.24}, {"atom": "H249", "bonds_angstrom": {"Si145": 1.649, "Si113": 1.81, "Si131": 1.837}, "bond_angles_degrees": [107.3, 110.4, 112.0], "iao_charge": -0.27}], "new_bonds_angstrom": {"Si113–H249": 1.81, "Si121–B248": 1.9, "Si131–B248": 1.91, "Si131–H249": 1.84, "Si141–B248": 1.88, "Si145–H249": 1.65, "Si153–B248": 1.86}, "largest_move_of_a_host_atom_angstrom": {"within 5 Å": 0.17, "beyond": 0.12}, "localised_orbitals": [{"eV": 0.78, "spin": "both", "filling": 1.0, "share_on_the_near_atoms": 0.67, "largest_shares": {"B248": 0.21, "Si121": 0.1, "C100": 0.06, "Si153": 0.04}}, {"eV": 1.31, "spin": "both", "filling": 1.0, "share_on_the_near_atoms": 0.66, "largest_shares": {"B248": 0.25, "Si153": 0.1, "C154": 0.08, "O241": 0.06}}, {"eV": 1.53, "spin": "both", "filling": 1.0, "share_on_the_near_atoms": 0.73, "largest_shares": {"H249": 0.21, "B248": 0.12, "C130": 0.07, "Si131": 0.05}}], "included_correction_for_periodic_images_eV": 0.37}], "hydrogen's_vibrations_in_r²SCAN": {"charge": "0", "harmonic_modes_of_its_H_with_all_other_atoms_held_per_cm": [533, 1121, 1915], "their_zero_point_energy_eV": {"H": 0.221, "D": 0.157}}, "higher_forms_with_the_passivant": {"charge +4": {"HSE06": [{"eV_higher": 0.37, "net_spin_moment_mu_B": 0, "new_bonds_angstrom": {"Si121–B248": 2.18, "C122–B248": 1.77, "Si123–B248": 2.25, "Si141–B248": 2.11, "C142–B248": 1.77, "Si153–O241": 1.6, "C154–B248": 1.57, "O213–H249": 0.98}, "broken_bonds_angstrom": {"C154–O241": 2.81}}]}, "charge +3": {"HSE06": [{"eV_higher": 0.33, "net_spin_moment_mu_B": 1, "new_bonds_angstrom": {"Si121–B248": 2.12, "Si141–B248": 2.3, "C146–B248": 1.67, "Si153–O241": 1.59, "Si153–B248": 2.17, "C154–B248": 1.76, "Si179–O230": 1.78, "O213–H249": 0.98}, "broken_bonds_angstrom": {"C146–Si179": 3.58, "C154–O241": 3.18}}, {"eV_higher": 0.37, "net_spin_moment_mu_B": 1, "new_bonds_angstrom": {"Si121–B248": 2.12, "Si141–B248": 2.28, "C146–B248": 1.67, "Si153–O241": 1.59, "Si153–B248": 2.17, "C154–B248": 1.75, "Si179–O230": 1.79, "O243–H249": 0.97}, "broken_bonds_angstrom": {"C146–Si179": 3.58, "C154–O241": 3.13}}]}, "charge +2": {"HSE06": [{"eV_higher": 0.09, "net_spin_moment_mu_B": 0, "new_bonds_angstrom": {"Si121–B248": 1.99, "Si141–B248": 2.21, "C146–B248": 1.73, "Si153–O241": 1.6, "C154–B248": 1.96, "Si179–O230": 1.78, "O213–H249": 0.98}, "broken_bonds_angstrom": {"C146–Si179": 3.54, "C154–O241": 3.14}}], "r²SCAN": [{"eV_higher": 0.1, "net_spin_moment_mu_B": 0, "new_bonds_angstrom": {"Si121–B248": 1.99, "Si131–B248": 2.35, "Si141–B248": 2.19, "C146–B248": 1.72, "Si153–O241": 1.61, "Si179–O230": 1.8, "O243–H249": 0.97}, "broken_bonds_angstrom": {"C146–Si179": 3.53, "C154–O241": 3.08}}, {"eV_higher": 0.98, "net_spin_moment_mu_B": 0, "new_bonds_angstrom": {"Si121–B248": 1.97, "Si131–Si153": 2.44, "Si131–B248": 2.05, "Si141–B248": 1.93, "C150–Si153": 2.06, "Si153–B248": 1.95, "Si153–H249": 1.81, "B248–H249": 1.23}, "broken_bonds_angstrom": {"Si153–C154": 3.09}}, {"eV_higher": 1.83, "net_spin_moment_mu_B": 0, "new_bonds_angstrom": {"C114–H249": 1.14, "Si121–B248": 1.93, "Si121–H249": 1.69, "Si131–B248": 2.04, "Si141–B248": 1.93, "Si153–B248": 1.91}}]}, "charge +1": {"r²SCAN": [{"eV_higher": 0.54, "net_spin_moment_mu_B": 1, "new_bonds_angstrom": {"Si121–B248": 1.97, "Si131–B248": 1.98, "Si141–B248": 2.1, "C146–B248": 1.83, "Si153–O241": 1.79, "Si179–O230": 1.73, "O241–H249": 1.01}, "broken_bonds_angstrom": {"C146–Si179": 3.39, "C154–O241": 3.05}}, {"eV_higher": 0.98, "net_spin_moment_mu_B": 1, "new_bonds_angstrom": {"Si121–H249": 1.67, "Si131–B248": 1.96, "Si141–B248": 1.94, "Si153–H249": 1.74, "B248–H249": 1.18}}, {"eV_higher": 1.09, "net_spin_moment_mu_B": 1, "new_bonds_angstrom": {"Si121–B248": 1.95, "Si131–B248": 1.99, "Si141–B248": 1.93, "C150–Si153": 2.15, "Si153–B248": 1.92, "C154–H249": 1.12}, "broken_bonds_angstrom": {"Si153–C154": 2.87}}, {"eV_higher": 1.36, "net_spin_moment_mu_B": 1, "new_bonds_angstrom": {"Si121–B248": 1.96, "Si131–Si153": 2.47, "Si131–B248": 2.01, "Si141–B248": 1.93, "C150–Si153": 2.14, "Si153–B248": 1.92, "Si153–H249": 1.76, "B248–H249": 1.25}, "broken_bonds_angstrom": {"Si153–C154": 2.99}}, {"eV_higher": 1.76, "net_spin_moment_mu_B": 1, "new_bonds_angstrom": {"C114–H249": 1.14, "Si121–B248": 1.92, "Si121–H249": 1.68, "Si131–B248": 1.98, "Si141–B248": 1.93, "Si153–B248": 1.91}}, {"eV_higher": 1.87, "net_spin_moment_mu_B": 1, "new_bonds_angstrom": {"C118–H249": 1.12, "Si121–B248": 1.94, "Si131–B248": 1.94, "Si131–H249": 1.67, "Si141–B248": 1.93, "Si153–B248": 1.92}, "broken_bonds_angstrom": {"C118–Si131": 2.42}}]}, "charge 0": {"r²SCAN": [{"eV_higher": 0.63, "net_spin_moment_mu_B": 0, "new_bonds_angstrom": {"Si121–B248": 1.93, "Si131–H249": 1.83, "Si141–B248": 1.98, "Si153–B248": 1.88, "B248–H249": 1.16}}, {"eV_higher": 0.78, "net_spin_moment_mu_B": 0, "new_bonds_angstrom": {"Si121–B248": 1.95, "Si131–B248": 2.12, "Si141–B248": 1.93, "Si153–O241": 1.64, "Si153–B248": 2.35, "O213–H249": 0.97}, "broken_bonds_angstrom": {"C154–O241": 2.88}}, {"eV_higher": 0.83, "net_spin_moment_mu_B": 0, "new_bonds_angstrom": {"Si121–H249": 1.69, "Si131–B248": 1.93, "Si141–B248": 1.94, "Si153–H249": 1.71, "B248–H249": 1.18}}, {"eV_higher": 0.97, "net_spin_moment_mu_B": 0, "new_bonds_angstrom": {"Si121–B248": 1.95, "Si131–H249": 1.71, "Si141–B248": 1.93, "Si153–H249": 1.7, "B248–H249": 1.19}}, {"eV_higher": 1.28, "net_spin_moment_mu_B": 0, "new_bonds_angstrom": {"Si121–B248": 1.92, "Si131–B248": 1.92, "Si141–B248": 1.9, "Si153–B248": 1.83, "Si153–H249": 1.7, "C154–H249": 1.12}, "broken_bonds_angstrom": {"Si153–C154": 2.52}}]}, "charge −1": {"r²SCAN": [{"eV_higher": 0.98, "net_spin_moment_mu_B": 1, "new_bonds_angstrom": {"Si121–B248": 1.93, "Si131–B248": 1.96, "Si131–H249": 1.79, "Si141–B248": 1.93, "Si153–B248": 1.89, "B248–H249": 1.29}}, {"eV_higher": 1.27, "net_spin_moment_mu_B": 1, "new_bonds_angstrom": {"Si121–B248": 1.92, "Si131–B248": 1.94, "Si131–H249": 1.72, "Si141–B248": 1.95, "Si153–B248": 1.88, "B248–H249": 1.45}}]}, "charge −2": {"HSE06": [{"eV_higher": 0.18, "net_spin_moment_mu_B": 0, "new_bonds_angstrom": {"Si99–H249": 1.69, "Si119–H249": 1.69, "Si121–B248": 1.9, "Si131–B248": 1.91, "Si141–B248": 1.9, "Si153–B248": 1.84}}], "r²SCAN": [{"eV_higher": 0.14, "net_spin_moment_mu_B": 0, "new_bonds_angstrom": {"Si99–H249": 1.68, "Si119–H249": 1.68, "Si121–B248": 1.9, "Si131–B248": 1.91, "Si141–B248": 1.9, "Si153–B248": 1.84}}, {"eV_higher": 0.18, "net_spin_moment_mu_B": 0, "new_bonds_angstrom": {"Si121–B248": 1.95, "Si141–B248": 1.95, "Si153–O241": 1.66, "Si153–H249": 1.76, "C154–B248": 1.75, "B248–H249": 1.2}, "broken_bonds_angstrom": {"C154–O241": 2.86}}]}}, "charges_tried_and_not_held_with_the_passivant": {"r²SCAN": {"+4": "a hole lay in the stack's own filled states, wholly or in part", "+3": "a hole lay in the stack's own filled states, wholly or in part"}}, "run_times": ["r²SCAN relaxation in our DFT code, 88 runs (247 to 248 atoms): 31 to 1,084 s each on 16 vCPUs (AMD EPYC, Intel Xeon, Intel Xeon 6975P-C, Intel Xeon Platinum 8488C).", "search of the defect's forms with the learned potential PET-MAD, 6 runs (247 to 248 atoms): 215 to 1,217 s each on 16 vCPUs (AMD EPYC, Intel Xeon).", "r²SCAN single point with a search for lower states in our DFT code, 14 runs (247 to 248 atoms): 78 to 395 s each on 16 vCPUs (AMD EPYC, Intel Xeon).", "r²SCAN rough single points on the proposed forms in our DFT code, 20 runs (247 to 248 atoms): 19 to 245 s each on 16 vCPUs (AMD EPYC, Intel Xeon).", "relaxations with a learned potential, and not DFT, 28 runs (247 to 248 atoms): 4 to 19 s each on one shared H100.", "r²SCAN relaxation in our DFT code, 27 runs (247 to 248 atoms): 10 to 27 s each on one H100.", "HSE06 relaxation in our DFT code (247 atoms): 183 s on 16 vCPUs (AMD EPYC).", "HSE06 single point with a search for lower states in our DFT code, 2 runs (247 to 248 atoms): 27 to 29 s each on one H200.", "HSE06 relaxation in our DFT code, 27 runs (247 to 248 atoms): 14 to 34 s each on one H100.", "HSE06 single point with a search for lower states in our DFT code, 15 runs (247 to 248 atoms): 27 to 43 s each on one H100.", "r²SCAN single point with a search for lower states in our DFT code, 5 runs (248 atoms): 13 to 29 s each on one H100.", "HISS single point with a search for lower states in our DFT code, 12 runs (247 to 248 atoms): 42 to 50 s each on one H100.", "HISS single point with a search for lower states in our DFT code (247 atoms): 47 s on one H200.", "TASK single point with a search for lower states in our DFT code, 12 runs (247 to 248 atoms): 10 to 21 s each on one H100.", "TASK single point with a search for lower states in our DFT code (247 atoms): 69 s on 16 vCPUs (AMD EPYC).", "r²SCAN displacements of hydrogen in our DFT code (248 atoms): 308 s on 16 vCPUs (Intel Xeon).", "HSE06 relaxation in our DFT code, 4 runs (248 atoms): 12 to 24 s each on one H200."]}